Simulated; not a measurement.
{"formula": "Zr2NiRuSb2", "space_group": "I-42d", "property": "band gap", "method": {"name": "HSE06, without phonons or spin–orbit coupling, but for the values that name the coupling", "program": "dft", "known_error": "In our tests on eight compounds of Cr, Fe, Co or Ni without moments, HSE06's gap was always wider than the measured one, by 0.5 to 2.3 eV, about as much as it lay above plain r²SCAN's."}, "notes": ["In our tests on eight semiconductors of Ru or Ir, HSE06's gaps were 0.3 eV wider than measured on average, and r²SCAN's were the nearer in six.", "HSE06's band edges were sought on its k-mesh, at points where the ground state's bands lie at or near their edges, and where its own levels pointed to a narrower gap. So a place that symmetry doesn't fix is usually taken from those bands, and is only rough.", "The change that spin–orbit coupling makes to the gap is from HSE06 made self-consistent with it.", "Coordinates of k are in the reciprocal axes of the conventional cell."], "structure": {"cell": {"a": 6.215, "c": 12.415}, "sites": [["Zr", "8d", 0.2473, 0.25, 0.125], ["Ni", "4a", 0, 0, 0], ["Ru", "4b", 0, 0, 0.5], ["Sb", "8d", 0.7535, 0.25, 0.125]], "relaxed_in": "r²SCAN", "starting_structure": "a calculated one from the Open Quantum Materials Database"}, "values": {"band_gap_eV": 0.84, "gap_type": "indirect", "valence_top_at": "Γ", "conduction_bottom_at": "near k = (0, 0, 0.73)", "least_direct_gap_eV": 1.13, "least_direct_gap_at": "Γ", "band_gap_with_spin_orbit_eV": 0.83, "least_direct_gap_with_spin_orbit_eV": 1.12}, "ground_state": {"method": "r²SCAN", "program": "dft", "energy_above_hull_meV_per_atom": 0, "band_gap_eV": 0.63, "band_gap_with_spin_orbit_eV": 0.63, "magnetic_order": "none"}, "run_times": {"this_property": ["HSE06 single point with band energies, 2 runs (12 atoms): 19 s (16 k-points, bands at 1 k-point) and 67 s (75 k-points, bands at 6 k-points) on 16 vCPUs (AMD EPYC).", "HSE06+SOC single point with band energies (12 atoms, 16 k-points, bands at 1 k-point): 2.7 min on 16 vCPUs (AMD EPYC).", "Together these used 66 vCPU-minutes."]}}